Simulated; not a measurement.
{"series": "Core levels of the products of the adsorption of ClF3 on wurtzite ZnO(10-10)", "what_changes": "how the surface is ended", "about": "These values are gathered from the members' own records, and the series may have further members that aren't given here. A pair of members is compared in the methods that have both. The methods disagree on it if two put it in opposite orders, each by more than any stated margin, and it's otherwise too close to tell if one is within that margin. Signs are counted likewise. A percentage is null where the mean size is within the margin. Agreement between methods doesn't show that they're right.", "quantities": [{"quantity": "F 1s binding energy from the clean face's vacuum level, in eV", "methods_and_checks": ["Plane-wave PAW DFT in VASP 6.6.1, as the difference of total energies with and without a core hole, corrected on a surface for the hole's periodic images. Each functional takes the same structure, which r²SCAN+rVV10 in our DFT code relaxed, mostly from a learned potential's proposal. Each element's binding energies are tied to one measured line, so the functionals' agreement on their size shows little, and it's their changes between members that test them. The runs have a frozen core, and on our test molecules r²SCAN's 2p shifts of Al, Si, P and S were on average 6 to 7% larger than all-electron PySCF's, by up to 0.6 eV, and some metals' were off by as large a share or more. A small shift whose initial- and final-state parts nearly cancel can be off by a larger one. A member with unlike atoms of an element gives the sort that its note names. Unless the quantity names an element, that atom can be of another element from one member to the next, as the one that binds comes first. Outside metals each face has its own zero, its vacuum level, so a change of binding energy between faces includes that of their potentials, and spectra wouldn't show it as it stands. Members can differ in their site and coverage, and their own records have the known errors."], "members": [{"member": "bare wurtzite ZnO(10-10)", "note": "1s of F, bonded to 2 Zn of the surface; its sort is unchecked against measurements", "r²SCAN": 688.86, "HSE06": 688.76, "PBEsol": 688.87}, {"member": "fluorinated wurtzite ZnO(10-10), with 11.9 F per nm²", "note": "1s of F, bonded to 2 Zn of the surface; its sort is unchecked against measurements", "r²SCAN": 691.28, "HSE06": 691.29, "PBEsol": 691.17}], "agreement": {"margin": 0.1, "all methods": {"on_each_member's_sign": {"agree": 2, "disagree": 0}, "on_each_pair's_order": {"agree": 1, "disagree": 0}}, "HSE06 against r²SCAN": {"on_each_member's_sign": {"agree": 2, "disagree": 0}, "on_each_pair's_order": {"agree": 1, "disagree": 0}, "mean_difference": -0.045, "mean_absolute_difference_as_percent_of_the_mean_size": 0.0, "mean_absolute_difference_in_changes_between_members_as_percent_of_their_mean_size": 4.5}, "PBEsol against r²SCAN": {"on_each_member's_sign": {"agree": 2, "disagree": 0}, "on_each_pair's_order": {"agree": 1, "disagree": 0}, "mean_difference": -0.05, "mean_absolute_difference_as_percent_of_the_mean_size": 0.0, "mean_absolute_difference_in_changes_between_members_as_percent_of_their_mean_size": 5.0}}}, {"quantity": "shift from free ClF3's F bonded to Cl, in eV", "methods_and_checks": ["Plane-wave PAW DFT in VASP 6.6.1, as the difference of total energies with and without a core hole, corrected on a surface for the hole's periodic images. Each functional takes the same structure, which r²SCAN+rVV10 in our DFT code relaxed, mostly from a learned potential's proposal. Each element's binding energies are tied to one measured line, so the functionals' agreement on their size shows little, and it's their changes between members that test them. The runs have a frozen core, and on our test molecules r²SCAN's 2p shifts of Al, Si, P and S were on average 6 to 7% larger than all-electron PySCF's, by up to 0.6 eV, and some metals' were off by as large a share or more. A small shift whose initial- and final-state parts nearly cancel can be off by a larger one. A member with unlike atoms of an element gives the sort that its note names. Unless the quantity names an element, that atom can be of another element from one member to the next, as the one that binds comes first. Outside metals each face has its own zero, its vacuum level, so a change of binding energy between faces includes that of their potentials, and spectra wouldn't show it as it stands. Members can differ in their site and coverage, and their own records have the known errors."], "members": [{"member": "bare wurtzite ZnO(10-10)", "note": "1s of F, bonded to 2 Zn of the surface; counted from free ClF3's F bonded to Cl (the mean of 3 such atoms, at 693.16 eV in r²SCAN, which lie from 692.35 to 694.77); its sort is unchecked against measurements", "r²SCAN": -4.3, "HSE06": -4.35, "PBEsol": -4.3}, {"member": "fluorinated wurtzite ZnO(10-10), with 11.9 F per nm²", "note": "1s of F, bonded to 2 Zn of the surface; counted from free ClF3's F bonded to Cl (the mean of 3 such atoms, at 693.16 eV in r²SCAN, which lie from 692.35 to 694.77); its sort is unchecked against measurements", "r²SCAN": -1.88, "HSE06": -1.82, "PBEsol": -2.0}], "agreement": {"margin": 0.1, "all methods": {"on_each_member's_sign": {"agree": 2, "disagree": 0}, "on_each_pair's_order": {"agree": 1, "disagree": 0}}, "HSE06 against r²SCAN": {"on_each_member's_sign": {"agree": 2, "disagree": 0}, "on_each_pair's_order": {"agree": 1, "disagree": 0}, "mean_difference": 0.005, "mean_absolute_difference_as_percent_of_the_mean_size": 1.8, "mean_absolute_difference_in_changes_between_members_as_percent_of_their_mean_size": 4.5}, "PBEsol against r²SCAN": {"on_each_member's_sign": {"agree": 2, "disagree": 0}, "on_each_pair's_order": {"agree": 1, "disagree": 0}, "mean_difference": -0.06, "mean_absolute_difference_as_percent_of_the_mean_size": 1.9, "mean_absolute_difference_in_changes_between_members_as_percent_of_their_mean_size": 5.0}}}, {"quantity": "shift from the substrate's own line, of a surface atom that the species has changed, in eV", "methods_and_checks": ["Plane-wave PAW DFT in VASP 6.6.1, as the difference of total energies with and without a core hole, corrected on a surface for the hole's periodic images. Each functional takes the same structure, which r²SCAN+rVV10 in our DFT code relaxed, mostly from a learned potential's proposal. Each element's binding energies are tied to one measured line, so the functionals' agreement on their size shows little, and it's their changes between members that test them. The runs have a frozen core, and on our test molecules r²SCAN's 2p shifts of Al, Si, P and S were on average 6 to 7% larger than all-electron PySCF's, by up to 0.6 eV, and some metals' were off by as large a share or more. A small shift whose initial- and final-state parts nearly cancel can be off by a larger one. A member with unlike atoms of an element gives the sort that its note names. Unless the quantity names an element, that atom can be of another element from one member to the next, as the one that binds comes first. Outside metals each face has its own zero, its vacuum level, so a change of binding energy between faces includes that of their potentials, and spectra wouldn't show it as it stands. Members can differ in their site and coverage, and their own records have the known errors."], "members": [{"member": "bare wurtzite ZnO(10-10)", "note": "2p3/2 of surface Zn bonded to 3 O, and to F of the species; the mean of 1 at 0.16 and 2 at 0.84 in r²SCAN; its sort is unchecked against measurements", "r²SCAN": 0.61, "HSE06": 0.66, "PBEsol": 0.55}, {"member": "fluorinated wurtzite ZnO(10-10), with 11.9 F per nm²", "note": "2p3/2 of surface Zn bonded to 2 F and O, and to F of the species; its sort is unchecked against measurements", "r²SCAN": 0.69, "HSE06": 0.7, "PBEsol": 0.65}], "agreement": {"margin": 0.1, "all methods": {"on_each_member's_sign": {"agree": 2, "disagree": 0}, "on_each_pair's_order": {"agree": 0, "disagree": 0, "too_close_to_tell": 1}}, "HSE06 against r²SCAN": {"on_each_member's_sign": {"agree": 2, "disagree": 0}, "on_each_pair's_order": {"agree": 0, "disagree": 0, "too_close_to_tell": 1}, "mean_difference": 0.03, "mean_absolute_difference_as_percent_of_the_mean_size": 4.6, "mean_absolute_difference_in_changes_between_members_as_percent_of_their_mean_size": null}, "PBEsol against r²SCAN": {"on_each_member's_sign": {"agree": 2, "disagree": 0}, "on_each_pair's_order": {"agree": 0, "disagree": 0, "too_close_to_tell": 1}, "mean_difference": -0.05, "mean_absolute_difference_as_percent_of_the_mean_size": 7.7, "mean_absolute_difference_in_changes_between_members_as_percent_of_their_mean_size": null}}}]}